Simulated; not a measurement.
{"formula": "Ag2CuPdF6", "space_group": "P2_1/c", "property": "magnetic ordering temperature, exchange couplings and magnons", "method": {"name": "r²SCAN+U (U = 3 eV on Cu) fit to collinear orders' energies, with a classical Monte Carlo", "program": "The DFT code and UppASD 6.0.2", "known_error": "Our tests had too few crystals with such spins to give its error."}, "notes": ["The couplings are from the energies of collinear orders, with the relaxed crystal held. 24 runs were made, in cells of up to 40 atoms. The k-meshes have 16 to 36 points.", "The Curie–Weiss temperature is much rougher than an ordering temperature, and can have the wrong sign where couplings compete.", "With a U the couplings and magnons may still be too strong. Classical spins order too low, which can hide that in the temperature.", "The remaining notes are on the crystal's structure and ground state.", "r²SCAN+U can choose the wrong magnetic order, or give one to a crystal that really has none.", "Where Cu is beyond divalent, the gap and the moments can be false: r²SCAN with a U gave both to LaCuO₃, whose films are paramagnetic metals (Wang et al., arXiv:2504.07369, 2025)."], "caution": "The crystal's structure or ground state is in some doubt; see the notes after the results.", "structure": {"cell": {"a": 5.583, "b": 5.593, "c": 10.036, "beta": 122.47}, "sites": [["Ag", "4e", 0.2344, 0.0457, 0.7483], ["Cu", "2a", 0, 0, 0], ["Pd", "2d", 0.5, 0, 0.5], ["F", "4e", 0.1366, 0.2163, 0.4525], ["F", "4e", 0.2276, 0.6905, 0.4481], ["F", "4e", 0.3495, 0.0267, 0.2537]], "relaxed_in": "r²SCAN+U (U = 3 eV on Cu)", "starting_structure": "a calculated one from the Alexandria database"}, "values": {"neel_temperature_K": null}, "ground_state": {"method": "r²SCAN+U", "program": "dft", "energy_above_hull_meV_per_atom": 12, "magnetic_order": "antiferromagnetic"}, "notes_on_the_results": {"notes": ["Without a U, this fit gave KCuF₃ five times its measured temperature, so with spins on Cu none of the figures below is given as a value.", "They are fitted to E = −Σ J e·e over pairs of unit vectors, so a positive J favours parallel spins. There are 15 couplings, out to 7.9 Å, which take in those of longer bonds. Of the couplings, 5 are too small to tell from none, and taken as none. The fit has no separate term for 4 bonds within that reach, the shortest at 7.02 Å, so their couplings are either missing or taken in by others. The fit misses the energies by 0.09 meV per spin, where those energies span 80 meV per spin. The spins are Cu 1.0 and Pd 2.0 μB, by the orders' net moments.", "The chief couplings in meV, each with the first atom's number of such neighbours and how their spins lie: Cu–Pd −19.5 (2 at 3.95 Å, opposed), −18.7 (2 at 3.95 Å, opposed), +2.0 (2 at 4.23 Å, parallel); Cu–Cu −0.37 (2 at 5.59 Å, parallel), −0.20 (2 at 5.59 Å, parallel), −0.37 (2 at 7.90 Å, parallel); Pd–Pd −0.9 (2 at 5.59 Å, parallel), −0.8 (2 at 5.59 Å, parallel), −0.5 (4 at 5.74 Å, opposed), −0.8 (4 at 5.84 Å, opposed).", "All of one atom's couplings add up to: Cu +78.5, Pd +82.4 meV. In such a sum each counts as positive where it favours this order. In the model, parallel spins lie 79 meV per spin above this order, with the structure held.", "In the model this order is stable against every small turn, so no spiral, canting or other order lies lower.", "In a classical Monte Carlo (UppASD) it orders at 198 K, against 311 K in mean field. The Curie–Weiss temperature is −253 K for these classical spins.", "Magnons, by UppASD's linear spin-wave theory without anisotropy: their band is 157 meV wide, and long waves travel at 30 km/s in the fastest direction and 14 in the slowest.", "With the same couplings, quantum spins that all had one S would have mean-field and Curie–Weiss temperatures (S + 1)/S times as large as these classical ones. But the model's moments differ in size, and if the real spins do too, no such factor holds.", "The remaining notes are on the crystal's structure and ground state.", "Started from a learned potential's guess instead, DFT relaxes the crystal into another form, with space group P2_1/c and 13.36 Å³ per atom, which is 7 meV per atom lower, and which the energy above the hull doesn't count.", "The crystal has moments on Pd, which has no U, and in our tests on such compounds the gap in r²SCAN+U was typically a third of HSE06's."]}, "run_times": {"this_property": ["r²SCAN+U single point, 22 runs (spin-polarised): from 9 s (20 atoms, 36 k-points) to 42 s (40 atoms, 16 k-points) on 16 vCPUs (AMD EPYC), summing to 9.9 min.", "r²SCAN+U single point, 2 runs (20 atoms, 36 k-points, spin-polarised): 29 to 30 s each on 4 vCPUs (Intel Xeon).", "UppASD, classical Heisenberg Monte Carlo temperature scan with the model's ground state and spin waves (4 spins and 30 couplings per cell, supercells of some thousands of spins): 19 s on 16 vCPUs (AMD EPYC).", "Together these used 2.8 vCPU-hours."]}}